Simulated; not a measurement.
{"formula": "Co3O4", "space_group": "Fd-3m", "property": "the elastic constants, and the bulk, shear and Young's moduli", "method": {"name": "small strains, starting from the crystal as relaxed in r²SCAN", "program": "VASP 6.6.1", "run_in": "r²SCAN", "as_run": ["VASP strained the relaxed crystal, in r²SCAN."], "in_general": "The cell is strained slightly along each independent direction, its atoms are relaxed, and the elastic constants are read from the stresses, in the ground state's own method and magnetic order. The moduli are Hill's means for a dense polycrystal at 0 K. They say how a perfect crystal gives at first, and nothing of when it yields or breaks. Our DFT code, VASP or ABINIT gives the forces and stresses, and our own scripts fit the constants to them. Outside our DFT code they also relax the atoms, and they correct VASP's stress for its cutoff."}, "notes": ["VASP strained the relaxed crystal, in r²SCAN."], "caution": "Some of these results are doubtful; see the notes after them.", "values": {"bulk_modulus_in_GPa": 228, "shear_modulus_in_GPa": 90, "Young's_modulus_in_GPa": 237}, "structure": {"origin_choice": 2, "cell": {"a": 8.051}, "sites": [["Co", "8a", 0.125, 0.125, 0.125], ["Co", "16d", 0.5, 0.5, 0.5], ["O", "32e", 0.2632, 0.2632, 0.2632]], "relaxed_in": "r²SCAN", "starting_structure": "a measured one from the Crystallography Open Database"}, "notes_on_the_results": {"notes": ["Elastic constants in GPa (atoms relaxed under strains of about 1%, averaged over magnetic domains): C₁₁ = 314, C₁₂ = 185, C₄₄ = 112.", "A polycrystal, by Hill's mean: bulk modulus 228 GPa, shear modulus 89.5 GPa, Young's modulus 237 GPa, Poisson's ratio 0.33.", "The constants are rough, as the different strains' results disagree by up to 25 GPa."], "on_the_method": {"caveats": ["The constants are rough, as the different strains' results disagree by up to 25 GPa."]}}, "run_times": {"this_calculation": ["The learned potential PET-OMat, finite-difference Hessian to precondition DFT's relaxation, 5 runs (28 atoms): 10 to 13 s each on 4 vCPUs (Intel Xeon), summing to 57 s.", "VASP, r²SCAN relaxation in a fixed cell for the elastic constants, 4 runs (28 atoms, 108 k-points, spin-polarised): from 28 min (3 steps) to 49 min (4 steps) on 32 vCPUs, summing to 2.4 h.", "VASP, r²SCAN relaxation in a fixed cell for the elastic constants (28 atoms, 108 k-points, spin-polarised, 1 step): 21 min on 16 vCPUs (AMD EPYC).", "Together these used 82 vCPU-hours."]}}